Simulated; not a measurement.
{"formula": "C14H15FeNO2", "space_group": "P2_1", "property": "orbital make-up of the electronic states", "method": {"name": "r²SCAN+rVV10, with Löwdin's projections of the states", "program": "our DFT code", "known_error": "In our tests on 61 crystals, our DFT code and VASP agreed within 0.05 eV on a centre and 1 point on a share nine times in ten, but another choice of orbitals often changes a share by 10 to 60% of itself, and typically moves a centre by 0.1 eV, or by 0.3 for an early metal's d and 0.7 for a metal's p."}, "notes": ["Our DFT code projects the states on free atoms' orbitals, made orthogonal by Löwdin's method, and our own script averages over energy, so counts and shares are approximate.", "A shell's centre is the mean energy of the middle 80% of its filled states, over all its element's atoms, and its marks are the means around their 10% and 90% points. Its count includes its share of the bonds, so a formally empty shell has one too.", "What a shell has below the lowest energy that is counted, as in the 2s bands of N, O and F, is left out, so its count can be short.", "Energies are from the valence-band top, and states are counted down to −12 eV. A shell may have gaps between its marks, so its centre is a mean and needn't be a level. Weight in a distant band can pull a mark far out, and the centre too.", "The shares of the highest filled and the lowest empty state are means over any states that are degenerate with them. Those within 0.3 eV can differ, since a flatter band nearby can outweigh that state.", "The rest of the states lies in shells that aren't named, such as most elements' outer s, or in no orbital, as between the atoms. Most metals' empty p shells aren't projected on, so their neighbours' counts and shares take in part of that weight.", "The remaining notes are on the crystal's structure and ground state.", "In a crystal of molecules, the gap in r²SCAN+rVV10 was typically 35 to 45% narrower than by G₀W₀ in our tests."], "values": {"filled_shells": {"N 2p": {"electrons_per_atom": 3.7, "centre_eV": -3.79, "lower_mark_eV": -9.2, "upper_mark_eV": -1.2}, "H 1s": {"electrons_per_atom": 0.7, "centre_eV": -6.61, "lower_mark_eV": -9.7, "upper_mark_eV": -3.5}, "Fe 3d": {"electrons_per_atom": 6.7, "centre_eV": -0.59, "lower_mark_eV": -3.6, "upper_mark_eV": 0.0}, "C 2p": {"electrons_per_atom": 2.8, "centre_eV": -5.45, "lower_mark_eV": -9.4, "upper_mark_eV": -2.0}, "O 2p": {"electrons_per_atom": 4.5, "centre_eV": -4.62, "lower_mark_eV": -8.8, "upper_mark_eV": -1.5}}, "shares_within_0.3_eV_of_the_valence_band_top_percent": {"Fe 3d": 80, "C 2p": 17, "N 2p": 1, "the rest": 1}, "shares_within_0.3_eV_of_the_conduction_band_bottom_percent": {"Fe 3d": 42, "C 2p": 39, "N 2p": 10, "O 2p": 3, "H 1s": 2, "the rest": 4}, "shares_of_the_highest_filled_state_percent": {"Fe 3d": 80, "C 2p": 16, "N 2p": 2, "the rest": 1}, "shares_of_the_lowest_empty_state_percent": {"Fe 3d": 44, "C 2p": 37, "N 2p": 9, "H 1s": 3, "O 2p": 2, "the rest": 5}}, "structure": {"cell": {"a": 5.668, "b": 7.367, "c": 13.7, "beta": 91.76}, "sites": [["N", "2a", 0.0998, -0.0004, 0.0376], ["H", "2a", 0.0541, 0.442, 0.1436], ["H", "2a", -0.0011, 0.0942, 0.4858], ["H", "2a", -0.0032, 0.2872, 0.3184], ["H", "2a", 0.0927, 0.6694, 0.9075], ["H", "2a", 0.1673, 0.2425, 0.6238], ["H", "2a", 0.1891, 0.436, 0.792], ["H", "2a", 0.2128, 0.9791, 0.7963], ["H", "2a", 0.215, 0.1817, 0.9307], ["H", "2a", 0.2689, 0.5951, 0.3941], ["H", "2a", 0.3042, 0.5481, 0.6387], ["H", "2a", 0.4296, 0.943, 0.5122], ["H", "2a", 0.3941, 0.6039, 0.0122], ["H", "2a", 0.4296, 0.2553, 0.2415], ["H", "2a", 0.4353, 0.3872, 0.0696], ["H", "2a", 0.5144, 0.6969, 0.2379], ["Fe", "2a", 0.223, 0.9517, 0.3257], ["C", "2a", 0.0284, 0.2546, 0.6757], ["C", "2a", 0.0414, 0.3571, 0.7638], ["C", "2a", 0.1379, 0.925, 0.8632], ["C", "2a", 0.1476, 0.1139, 0.4396], ["C", "2a", 0.1463, 0.2164, 0.351], ["C", "2a", 0.182, 0.8416, 0.1909], ["C", "2a", 0.2021, 0.6769, 0.3341], ["C", "2a", 0.233, 0.0381, 0.9495], ["C", "2a", 0.2431, 0.9213, 0.0985], ["C", "2a", 0.3334, 0.7307, 0.2521], ["C", "2a", 0.3762, 0.0344, 0.4537], ["C", "2a", 0.3742, 0.2005, 0.3104], ["C", "2a", 0.4891, 0.988, 0.9787], ["C", "2a", 0.4837, 0.5885, 0.6263], ["O", "2a", 0.2043, 0.7408, 0.8693], ["O", "2a", 0.4701, 0.9033, 0.074]], "relaxed_in": "r²SCAN+rVV10", "starting_structure": "a measured one from the Crystallography Open Database"}, "ground_state": {"method": "r²SCAN+rVV10", "program": "our DFT code", "energy_above_hull_meV_per_atom": 223, "magnetic_order": "none"}, "run_times": {"this_property": ["Our DFT code, r²SCAN+rVV10 single point with density of states (66 atoms, 60 k-points, 320-point k-mesh for the density of states): 4.5 min on 16 vCPUs (Intel Xeon)."]}}